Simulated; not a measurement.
{"formula": "Li2PaIrO6", "space_group": "R-3", "property": "magnetic ground state among collinear orders", "method": {"name": "r²SCAN", "program": "The DFT code, and the DFT code for spin–orbit coupling, in r²SCAN's locally collinear form", "known_error": "On insulators without a U in our tests, it told rightly whether a magnet has a net moment or is an antiferromagnet in 124 of 135, missed measured ordered moments by 0.4 μB on average, and gave an order to 9 of 22 that really have none. Its competing phases and elements may have used any of our builds. Put on one zero, their energies agreed within 0.13 meV per atom in nine of ten, but about one magnetic run in fifty ended in another state."}, "notes": ["The moments are spins alone, and a site's is that within a sphere whose radius is about 0.4 of its atom's shortest bond. That holds only a third to three quarters of a 4d or 5d ion's spin.", "The values with spin–orbit coupling rest on a further run, with no atom moved and the spins started along c. All the others leave it out.", "Few compounds of Pa have been made, so a missing competing phase is likelier than usual.", "The magnetic orders were compared without spin–orbit coupling, which is strong on Ir, and can change which is lowest."], "caution": "Some of these results are doubtful; see the notes after them.", "structure": {"cell": {"a": 5.147, "c": 15.099}, "sites": [["Li", "6c", 0, 0, 0.2031], ["Pa", "3a", 0, 0, 0], ["Ir", "3b", 0, 0, 0.5], ["O", "18f", 0.0078, 0.3692, 0.2407]], "relaxed_in": "r²SCAN", "starting_structure": "a calculated one from the Alexandria database"}, "values": {"magnetic_order": "antiferromagnetic", "kind_of_order_is_decided_in_this_method": true, "net_moment_μB_per_formula_unit": 0.0, "site_moments_μB": {"Ir": [0.79, -0.79], "O": [0.18, -0.18, 0.05, -0.05]}, "with_spin_orbit": {"sizes_of_spin_moments_μB": {"Ir": 0.7, "O": {"from": 0.04, "to": 0.15}}}, "without_it_on_the_same_k_points": {"sizes_of_spin_moments_μB": {"Ir": 0.8, "O": {"from": 0.04, "to": 0.18}}}, "list_of_orders_from_another_structure_or_filling": [{"order": "parallel spins", "energy_meV_per_magnetic_atom": 0}, {"order": "spins opposed in none of the Ir–Ir pairs at 5.14 Å and half at 5.84 Å", "energy_meV_per_magnetic_atom": 8.8}, {"order": "spins opposed in none of the Ir–Ir pairs at 5.14 Å and all at 5.84 Å", "energy_meV_per_magnetic_atom": 17.8}, {"order": "the ground state's order (spins opposed in 2/3 of the Ir–Ir pairs at 5.14 Å and 1/3 at 5.84 Å)", "energy_meV_per_magnetic_atom": 19.1}]}, "ground_state": {"method": "r²SCAN", "program": "The DFT code, and the DFT code for spin–orbit coupling, in r²SCAN's locally collinear form", "energy_above_hull_meV_per_atom": 71}, "notes_on_the_results": {"notes": ["By their coarse meshes of k-points, the list's energies can be several meV off.", "The runs in the list of orders had another structure, spin state or filling of the orbitals than the ground state, so their energies don't measure the coupling of its spins.", "Spins are opposed in 2/3 of the Ir–Ir pairs at 5.15 Å and in 1/3 at 5.84 Å. The spins form alternating (101) layers, 4.3 Å apart.", "This is the lowest state found from eight collinear starts. The list's distances and energies, per Ir, are from rougher runs with fewer k-points, on the structure to which parallel spins first relaxed. With the two compared states relaxed and with the full k-points, this state lies 16.7 meV per Ir below parallel spins. The list leaves out further states, from +32 up.", "The starting structure's symmetry leaves electrons in a partly filled degenerate level, which this order's lower symmetry splits. Parallel spins weren't found with the same distortion, so the small difference between the two may hold more than a coupling of the spins.", "In its magnetic order, a distortion strains the crystal by up to 0.7% and shifts atoms by up to 0.05 Å, which is averaged out in the structure that is given. Before that averaging, Ir has 6 O (2 at 1.91, 2 at 1.98 and 2 at 1.99 Å).", "Without a U, the gap in r²SCAN of a compound with moments on an open d shell can be several times too narrow.", "The two runs' gaps are 0.27 eV with the coupling and 0.24 eV without it. The gap with the coupling is given as it stands, so its difference from the ground state's own gap includes the change of PAW data. The spins' common axis was held where it started, and another may be lower in energy.", "With spin–orbit coupling, Ir's spin density can point many ways within each atom, and r²SCAN has no unique form for that. The run with it takes the locally collinear form, which follows the spin's direction at each point. The gap and Ir's spin can depend strongly on that choice, and on the code. The projected form, which is the DFT code's default and takes only the spin along one axis, tends to give narrower gaps, and the multicollinear form wider ones. None is known to be the most accurate.", "The integral of the spin density's size, whatever its direction, is 1.72 μB per formula unit with the coupling and 1.91 without it."]}}